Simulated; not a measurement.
{"fragment": "CH3", "formula": "CH3", "covered_by": "CH2CHCH2*, 3 in the cell, or 3.0 a nm²", "face": "Rh(111)", "about": "Part of a network of reactions for the thermal atomic layer deposition of Rh on itself. The slab was cut from the crystal at rev-vdW-DF2's lattice (a = 3.811 Å), and is 6.6 Å thick, with its lowest 50% of atoms held. In rev-vdW-DF2's tests of this slab with Cl, CO and an adatom, a finer k-mesh than the energies' moved an energy of adsorption by up to 0.01 eV (0.6%), a wider cell (where the site was the same) by 0.04 eV (2.1%), and more held layers by 0.06 eV (3.0%), where the percentages are of those energies' mean size. The clean slab has no moment in rev-vdW-DF2, but r²SCAN+rVV10 has a magnetic state that is 3 meV an atom lower, which isn't used.", "method": "Plane-wave PAW DFT in our DFT code. rev-vdW-DF2 made the structures and vibrations, from starts that learned potentials proposed, and r²SCAN+rVV10, optB88-vdW and RPBE are single points on those structures. optB88-vdW is close kin to rev-vdW-DF2, so their agreement shows little. RPBE has no dispersion, so it binds large fragments too weakly, to the slab and to each other. A star marks what is adsorbed. Energies are electronic, with no zero-point energy unless they say so. PET-MAD ran with D3 dispersion. The slab is Rh64, with its lowest 32 atoms held, in a cell of 1.01 nm² by 22.5 Å, with a dipole correction. Its k-mesh is 2×2 shifted for structures and 3×3 shifted for energies, which are extrapolated from a Gaussian smearing of 0.2 eV. Each energy had a search for lower electronic states. rev-vdW-DF2's also tested for a magnet, and the other methods have spin only where it found one. In a bond or a structure the slab's atoms are marked (s) and the layer's (l), and z is from the slab's highest atom under the layer alone. Atoms count as bonded within 1.22 times the sum of their covalent radii plus 0.1 Å, and hollows of different stacking aren't told apart. Wavenumbers are with the slab held still, so by the reduced mass the stretch of a bond to one of its atoms is too low, by up to about half where that atom is much the lighter. The layer is held still too, so the stretch of a heavy atom's bond to one of its light atoms can be several times too low. The layer's copies are spectators, and whatever the equation names is added to them. Every structure has that same count, which stay whole on the slab but are arranged anew, and its energy is taken against the layer alone, as its own search arranged it, which needn't be the lowest way. What is added can squeeze the spectators into the rest of a small cell, which can cost more than on a wide face at this coverage. Only a metal atom that is added, bare or in a complex, may bond to spectators, and not if one of its ligands is their like. Any other bond to one counts as another species, and so as another step. Whether such a layer would form, or last at a process's temperature, isn't tested here.", "the_layer_alone_in_rev-vdW-DF2": {"copies_by_their_bonds": {"C to 1 Rh (×3)": 3}}, "known_errors": ["Against 9 binding energies of H, O and small molecules on Ru, Rh and Ir, derived from measurements, the mean absolute error was 0.33 eV (29% of the mean size) in rev-vdW-DF2, 0.49 (43%) in r²SCAN+rVV10, 0.33 (29%) in optB88-vdW and 0.29 (25%) in RPBE. In rev-vdW-DF2, all of them were too strong. RPBE's error is mostly that of NH₃ and two alkanes, which it binds too weakly or not at all. In rev-vdW-DF2, 7 differences between them of over 0.2 eV (0.61 on average) were 25% off, and 100% had the right sign. So rev-vdW-DF2 missed our pass mark (0.2 eV and 25%, with differences under 50% off and 85% right in sign). Trends between faces are barely tested. No measured case had a halogen, a precursor or a large ligand, or was on Mo or a compound.", "That check is of clean faces. Among spectators only two values were checked, water's binding among O on Ru and CO's barrier to burning among O on Rh (with 0.44 of a layer, against the measured 0.5), and the mean absolute error was 0.18 eV (20% of the mean size) in rev-vdW-DF2, 0.33 (37%) in r²SCAN+rVV10, 0.18 (21%) in optB88-vdW and 0.27 (30%) in RPBE. These are too few for a pass.", "A lower arrangement may exist. A fragment that is no step's reactant has seldom had such a start.", "Of 161 random states and tops on covered faces, a search twice as long from another seed found one lower by over 0.1 eV for 29 (18%), by 1.12 eV at most, and only a higher one for 25. It found one for 1 of the 2 that had none.", "In 14 random cases with no spin in the narrower cells, VASP's r²SCAN+rVV10 gave the saddles' heights over their two ends within 0.008 eV of this program's on average (1.0% of their mean size), and 0.04 eV at worst."], "search": "The learned potential PET-MAD relaxed 72 starts, and then 32 changes to the lowest. Some were set aside, as a spectator broke up (11 starts); it bonded to a spectator (5 starts). Another learned potential relaxed the lowest again. DFT relaxed 5 of the proposed structures.", "reaction": "CH3(g) → CH3*", "its_energy_eV": {"covered": {"rev-vdW-DF2": -1.97, "r²SCAN+rVV10": -1.91, "optB88-vdW": -1.95, "RPBE": -1.18, "range": "0.79 eV, 45% of their mean size (0.06 eV without RPBE)", "signs": "agree"}, "clean": {"rev-vdW-DF2": -2.13, "r²SCAN+rVV10": -2.13, "optB88-vdW": -1.99, "RPBE": -1.41}}, "rise_from_the_clean_face_eV": {"rev-vdW-DF2": 0.16, "r²SCAN+rVV10": 0.22, "optB88-vdW": 0.04, "RPBE": 0.24, "range": "0.20 eV, 121% of their mean size (0.18 eV without RPBE)", "signs": "agree"}, "in_rev-vdW-DF2": {"bonded": "C to 1 Rh", "bonded_on_the_clean_face": "C to 3 Rh", "bonds_to_the_slab_Å": {"C1–Rh(s)": [2.09]}, "own_bonds_Å": {"C1–H2": 1.1, "C1–H3": 1.1, "C1–H4": 1.1}, "bader_charge_e": -0.18, "bader_charges_e": {"C1": -0.15, "H2": -0.02, "H3": -0.0, "H4": -0.01}, "work_function_eV": {"the_layer_alone": 4.13, "with_it": 4.22}, "wavenumbers_cm-1": "85 125 155 453 645 661 1109 1374 1376 2898 2972 2996", "to_the_nearest_spectators_Å": ["H4–H(l) 2.31", "H4–H(l) 2.69", "H2–H(l) 2.94"], "structure_Å": "C1 0.00 0.00 2.00; H2 0.43 -0.98 2.26; H3 -1.02 0.07 2.42; H4 0.63 0.80 2.41; Rh(s) -0.12 0.24 -0.07; H(l) -0.73 2.66 2.41; H(l) 2.76 2.44 2.31; H(l) 3.21 -1.95 2.42"}, "run_times": ["a search for a fragment's layers with the learned potential PET-MAD (136 atoms): 3,012 s on 16 vCPUs (AMD EPYC).", "anneals by molecular dynamics, and relaxations with a learned potential, and not DFT (88 atoms): 107 s on one shared H100.", "relaxations with a learned potential, and not DFT, 2 runs (88 to 92 atoms): 1 to 3 s each on one shared H100.", "rev-vdW-DF2 relaxation of a slab in our DFT code, 10 runs (88 to 92 atoms): 83 to 366 s each on 16 vCPUs (AMD EPYC, Intel Xeon).", "rev-vdW-DF2 single point on a slab in our DFT code, with a search for lower electronic states, 4 runs (88 to 92 atoms): 24 to 409 s each on 16 vCPUs (AMD EPYC, Intel Xeon).", "a search for a fragment's poses with the learned potential PET-MAD (68 atoms): 104 s on 16 vCPUs (AMD EPYC).", "a search for a fragment's poses among spectators with the learned potential PET-MAD (92 atoms): 348 s on 16 vCPUs (Intel Xeon).", "r²SCAN+rVV10 single point on a slab in our DFT code, with a search for lower electronic states, 2 runs (88 to 92 atoms): 127 to 298 s each on 16 vCPUs (AMD EPYC, Intel Xeon).", "optB88-vdW single point on a slab in our DFT code, with a search for lower electronic states, 2 runs (88 to 92 atoms): 74 to 99 s each on 16 vCPUs (AMD EPYC, Intel Xeon).", "RPBE single point on a slab in our DFT code, with a search for lower electronic states, 2 runs (88 to 92 atoms): 41 to 83 s each on 16 vCPUs (AMD EPYC).", "rev-vdW-DF2 force constants of an adsorbate by finite differences in our DFT code (92 atoms): 401 s on 16 vCPUs (AMD EPYC)."]}